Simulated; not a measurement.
{"step": "Si–H → bare Si + H on a nearby anion", "site": "a dangling bond on Si, backed by two Si and one O", "place": "0.7 Å into the Si₀.₇₅Ge₀.₂₅ from interface 2, strained Si₀.₇₅Ge₀.₂₅(001) under SiO₂", "stack": "SiO₂ on strained Si₀.₇₅Ge₀.₂₅(001)", "series": ["H that leaves one passivated site, to end on a nearby anion (at H111, a dangling bond on Si, backed by two Si and one O) in a stack of SiO₂ on strained Si₀.₇₅Ge₀.₂₅(001), by the charge", "the step X–H → bare X + H on a nearby anion (X is the site's own atom), at the dangling bonds in a stack of SiO₂ on strained Si₀.₇₅Ge₀.₂₅(001)", "X–H → bare X + H on a nearby anion (X is the site's own atom), at the dangling bond that H111 leaves in a stack of SiO₂ on Si(001) (model 3), and in stacks of the same bonding, by the channel's share of Ge"], "model": "The clean cell has 208 atoms and is 10.9 × 10.9 Å in the plane. It repeats 18 Å of Si₀.₇₅Ge₀.₂₅ and 12 Å of amorphous SiO₂, with no vacuum. In the plane the Si₀.₇₅Ge₀.₂₅ has r²SCAN's lattice constant of Si (a = 5.444 Å). The alloy is ordered, but its atoms that bond to the film's anions are all Si, and so are those that bear H. Its band edges are those of a 16-atom cell of another order, which in r²SCAN lay within 0.06 eV (about 10% of the gap) of the mean of six random 64-atom ones. The film is one small, fully bonded network of about 2.2 g/cm³, which stands in for the glass. The channel's atoms with one, two and three bonds to O number 2, 5 and 2 at interface 1, and 2, 5 and 0 at interface 2. The cell has the bonds of a model of SiO₂ on Si(001). That is one of 48 networks that were annealed by switching bonds under a model of springs, with six H atoms on chosen sorts of site. The learned potential PET-MAD relaxed the lowest, and r²SCAN chose among eight for a low energy, a clean gap, a small field in the channel and a usual density. The cell was aged until 47 anneals and pushes with PET-MAD proposed nothing that r²SCAN put 0.01 eV lower. r²SCAN then relaxed its atoms and its period. A real interface has many local structures, and this is only one. The disorder of so small a cell leaves a built-in field of about 0.5 V/nm in the film, in HSE06, which shifts its levels with depth. The alloy's order has two planes of pure Si and two of half Ge in turn, which a trend with depth will follow. The three planes beside interface 2 have no Ge.", "method": "Plane-wave PAW DFT in our DFT code, with waves that fade out about a cutoff of 510 eV and end at 561, the one k-point (¼, ¼, ¼) and 0.01 eV of Gaussian smearing. A model of springs sketched routes for this step, with its possible partners and the sides from which they meet. PET-MAD and another learned potential followed those, and proposed 4 routes. The meta-GGA r²SCAN took a single point at each one's top, and relaxed the ends of the lowest 3, with all atoms free in a fixed lattice. It ran a climbing-image nudged elastic band of five inner images on 1 of them. The screened hybrid HSE06 then relaxed that route's ends and band again. The values in the double range-separated hybrid HISS are single points on HSE06's structures. The values in the GGA RPBE are single points on r²SCAN's structures. The periodic images of each stage's fitted dipole are removed by this study's own model of layered dielectrics. Every functional's start, top and end were solved with a search for lower electronic states. This is one step at one site of one model, and another mechanism can be lower. The energies have no vibrations, tunnelling or temperature.", "known_errors": "Against 10 measured activation energies of H₂'s reaction with dangling bonds and of the H's loss, with zero-point terms, HSE06 was 0.35 eV off on average (16% of their size). That missed our marks, but beat predicting no change between like cases. The others' mean misses were: HISS 0.36 eV (17%), r²SCAN 0.39 eV (18%). At the Si and Ge of a channel, its barriers counted from H₂ in the gas were on average 0.33 eV too low (21%), and its energies to free an H atom 0.48 eV too high (18%). Some of the measured barriers count from H₂ dissolved in the oxide, which could move that first error by 0.1 eV (6%) either way. Those are all in Si, SiGe, SiC or SiO₂, and no other material's, passivant's or step's energy was checked. In 162 cases drawn at random, a wider search from another seed found a top over 0.1 eV lower in r²SCAN for 11, by up to 1.05 eV (65% of its barrier). In 124 cases, VASP's r²SCAN barrier on the same structures differed by 0.01 eV on average (0.9%).", "conventions": "The reaction energy is the end's less the start's. Each is this route's own local minimum, with the reactants or the products side by side, and their lowest form can lie well under it. Atoms keep their numbers in the clean stack, but for added ones and the site's own H, which follow those, and z runs across the layers. Each near atom is given in one periodic image, so a bond may cross the cell's edge. An IAO charge is an atom's charge in our DFT code's intrinsic atomic orbitals.", "bonds_in_HSE06": {"broken": ["Si1–H209"], "formed": ["O154–H209"]}, "barrier_eV": {"HSE06": 3.23, "HISS": 3.5, "r²SCAN": 3.21, "RPBE": 2.98}, "reverse_barrier_eV": {"HSE06": 0.7, "HISS": 0.75, "r²SCAN": 0.58, "RPBE": 0.59}, "reaction_energy_eV": {"HSE06": 2.53, "HISS": 2.74, "r²SCAN": 2.63, "RPBE": 2.39}, "agreement_of_the_functionals": {"spread_of_the_barrier": "0.52 eV, or 16% of HSE06's barrier", "all_give_the_reaction_energy_one_sign": true}, "paths": {"HSE06": {"distance_along_it_angstrom": [0.0, 0.57, 1.2, 1.9, 2.43, 2.96, 3.48], "uncorrected_energy_eV": [0.0, 0.06, 0.84, 3.23, 2.69, 2.57, 2.54], "lengths_angstrom": {"Si1–H209": [1.46, 1.46, 1.46, 1.64, 2.16, 2.33, 2.34], "O154–H209": [2.48, 2.42, 1.98, 1.21, 0.97, 0.97, 0.98]}}, "r²SCAN": {"distance_along_it_angstrom": [0.0, 0.69, 1.3, 1.98, 2.5, 3.17, 3.7], "uncorrected_energy_eV": [0.0, 0.1, 0.96, 3.21, 2.81, 2.67, 2.64], "lengths_angstrom": {"Si1–H209": [1.46, 1.46, 1.46, 1.65, 2.16, 2.33, 2.34], "O154–H209": [2.48, 2.4, 1.95, 1.19, 0.98, 0.98, 0.98]}}}, "hydrogen's_vibrations_in_r²SCAN": {"moving_atoms_with_all_others_held": ["H209"], "harmonic_modes_per_cm": {"start": [651, 779, 2310], "top": ["1290i", 611, 1860], "end": [615, 1214, 3301]}, "zero_point_energy_to_add_eV": {"barrier": {"H": -0.079, "D": -0.056}, "reverse_barrier": {"H": -0.165, "D": -0.117}, "reaction_energy": {"H": 0.086, "D": 0.061}}}, "rates": {"about": "Estimates as (kT/h) exp(−barrier/kT), with any zero-point term above, and with no entropy or tunnelling. They are for atoms that already lie as at that end, so the supply of a reactant isn't in them. A barrier under 0.15 eV has none, nor has a path with no top between its ends, or an end that is held or that lies over a dip. The isotope ratio is from the harmonic partition functions of the modes above. An error of 0.1 eV is a factor of 18 at 125 °C, and of 6 at 400 °C.", "forward at 125 °C": {"log10_per_second": {"HSE06": -27.0, "HISS": -30.4, "r²SCAN": -26.7, "RPBE": -23.8}, "spread_in_decades": 6.6, "rate_over_that_with_D_for_every_moving_H": 2.1}, "forward at 400 °C": {"log10_per_second": {"HSE06": -10.4, "HISS": -12.5, "r²SCAN": -10.3, "RPBE": -8.6}, "spread_in_decades": 3.9, "rate_over_that_with_D_for_every_moving_H": 1.7}, "reverse at 125 °C": {"log10_per_second": {"HSE06": 6.1, "HISS": 5.5, "r²SCAN": 7.7, "RPBE": 7.5}, "spread_in_decades": 2.2, "rate_over_that_with_D_for_every_moving_H": 4.2}, "reverse at 400 °C": {"log10_per_second": {"HSE06": 9.1, "HISS": 8.8, "r²SCAN": 10.0, "RPBE": 10.0}, "spread_in_decades": 1.2, "rate_over_that_with_D_for_every_moving_H": 2.4}}, "electrons_in_HSE06": {"gap of Si₀.₇₅Ge₀.₂₅, eV": 0.91, "start": {"iao_charges": {"H209": -0.11, "Si1": 0.69, "O154": -0.92}}, "top": {"iao_charges": {"H209": 0.27, "Si1": 0.2, "O154": -0.84}, "localised orbitals over the valence edge of Si₀.₇₅Ge₀.₂₅": [{"eV": -0.43, "spin": "both", "filling": 1.0, "largest_shares": {"Si1": 0.22, "H209": 0.14, "O154": 0.1, "Si9": 0.06}}]}, "end": {"iao_charges": {"H209": 0.41, "Si1": 0.06, "O154": -0.75}, "localised orbitals over the valence edge of Si₀.₇₅Ge₀.₂₅": [{"eV": -0.15, "spin": "both", "filling": 1.0, "largest_shares": {"Si1": 0.39, "Si9": 0.09, "Si10": 0.07}}]}}, "ends_in_HSE06": {"start": [{"atom": "H209", "bonds_angstrom": {"Si1": 1.462}}, {"atom": "Si1", "bonds_angstrom": {"H209": 1.462, "O154": 1.637, "Si9": 2.332, "Si10": 2.345}, "bond_angles_degrees": [104.0, 106.2, 106.2, 108.1, 116.1, 116.7]}, {"atom": "O154", "bonds_angstrom": {"Si129": 1.611, "Si1": 1.637}, "bond_angles_degrees": [153.8]}], "end": [{"atom": "H209", "bonds_angstrom": {"O154": 0.978}}, {"atom": "Si1", "bonds_angstrom": {"O154": 2.011, "Si9": 2.307, "Si10": 2.341}, "bond_angles_degrees": [101.2, 106.9, 113.1]}, {"atom": "O154", "bonds_angstrom": {"H209": 0.978, "Si129": 1.7, "Si1": 2.011}, "bond_angles_degrees": [97.2, 109.3, 150.1]}]}, "near_atoms_in_HSE06_angstrom": {"start": {"H209": [0.38, 1.09, 0.63], "O154": [-1.03, -0.95, 0.71], "Si1": [-0.18, 0.13, 1.59], "Si129": [-1.87, -1.43, -0.58], "O178": [1.12, 1.32, -1.8], "O189": [-2.55, -0.13, -1.29], "O187": [2.41, 1.83, 0.47], "O199": [-0.93, -2.24, -1.61], "Si133": [2.57, 1.52, -1.11], "Si10": [1.35, -1.11, 2.85], "Si142": [0.03, 2.26, -2.52], "O162": [-1.24, 1.38, -2.98], "O202": [3.36, 0.14, -1.38], "Si9": [-1.41, 1.46, 3.05], "H113": [0.84, -1.58, -3.26], "O185": [-2.97, -2.45, 0.05], "O156": [-1.98, 3.15, 0.5], "O207": [-0.38, 3.47, -1.55], "Si136": [-2.74, 0.93, -2.51], "Si112": [0.14, -2.75, -2.72], "Si6": [-2.91, 2.64, 1.73], "Si2": [2.94, 2.99, 1.51], "Si8": [-3.2, -2.92, 1.63], "Si19": [0.0, -2.48, 4.22], "Si11": [-1.37, -3.83, 2.85], "Si18": [2.74, 0.26, 4.2], "Si17": [0.04, 2.93, 4.19]}, "top, those over 0.1 Å from the start": {"H209": [0.0, 0.0, 0.0], "O154": [-0.72, -0.9, 0.37], "Si1": [0.09, 0.32, 1.6], "Si129": [-1.86, -1.43, -0.69], "O199": [-1.08, -2.33, -1.78], "O185": [-2.88, -2.36, 0.15]}, "end, those over 0.1 Å from the start": {"H209": [0.1, 0.06, -0.57], "O154": [-0.45, -0.39, 0.1], "Si1": [0.24, 0.6, 1.7], "Si129": [-1.69, -1.25, -0.68], "O178": [1.08, 1.32, -1.69], "O187": [2.59, 1.78, 0.43], "O199": [-0.92, -2.17, -1.75], "H113": [0.87, -1.6, -3.4], "O185": [-2.51, -2.14, 0.34], "Si112": [0.17, -2.75, -2.81], "Si8": [-3.06, -2.82, 1.77], "Si11": [-1.31, -3.86, 2.95]}}, "other_routes_in_r²SCAN": ["Its end relaxed to the start's bonds, or most of the way.", "Its end relaxed to the start's bonds, or most of the way."], "run_times": ["r²SCAN relaxation in our DFT code (208 atoms): 37 s on 16 vCPUs (AMD EPYC).", "r²SCAN single point with a search for lower states in our DFT code, 4 runs (208 atoms): 97 to 273 s each on 16 vCPUs (AMD EPYC, Intel Xeon).", "sketches of the reaction's routes from a model of springs: 4 s on 2 vCPUs (AMD EPYC).", "searches for saddles and their ends with a learned potential, and not DFT (208 atoms): 19 s on one shared H100.", "r²SCAN single point in our DFT code, 4 runs (208 atoms): 38 to 81 s each on 16 vCPUs (Intel Xeon, Intel Xeon 6975P-C).", "r²SCAN relaxation of a reaction's end in our DFT code, 6 runs (208 atoms): 36 to 209 s each on 16 vCPUs (AMD EPYC, AMD EPYC 9755).", "search of the reaction's routes with the learned potential PET-MAD (208 atoms): 1,178 s on 16 vCPUs (AMD EPYC).", "r²SCAN elastic band in our DFT code (208 atoms): 387 s on 16 vCPUs (AMD EPYC).", "HSE06 relaxation in our DFT code (208 atoms): 221 s on 16 vCPUs (AMD EPYC).", "HSE06 single point with a search for lower states in our DFT code, 4 runs (208 atoms): 29 to 34 s each on one H100.", "HSE06 relaxation of a reaction's end in our DFT code (208 atoms): 425 s on 16 vCPUs (Intel Xeon).", "HSE06 relaxation of a reaction's end in our DFT code (208 atoms): 14 s on one H100.", "HSE06 elastic band in our DFT code (208 atoms): 79 s on one H100.", "HISS single point with a search for lower states in our DFT code, 3 runs (208 atoms): 44 to 55 s each on one H100.", "HISS single point with a search for lower states in our DFT code (208 atoms): 58 s on one H200.", "RPBE single point with a search for lower states in our DFT code, 4 runs (208 atoms): 51 to 134 s each on 16 vCPUs (AMD EPYC, Intel Xeon).", "r²SCAN displacements of hydrogen in our DFT code, 3 runs (208 atoms): 121 to 340 s each on 16 vCPUs (AMD EPYC, AMD EPYC 9755)."]}